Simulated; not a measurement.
{"formula": "Mn(IO3)2", "space_group": "P2_1", "property": "electric field gradients and quadrupole couplings", "method": {"name": "r²SCAN", "program": "dft", "known_error": "In our tests on 74 crystals, none a known magnet or with a U, 83 quadrupole couplings lay typically 10% from the measured ones, but small ones can be far off, and in four salts with nearly degenerate d orbitals Fe's Mössbauer splittings were mostly 1.6 to 3 times too large."}, "notes": ["The gradients are for atoms at rest. Vzz is the tensor's principal value of largest size. A coupling is the size of eQVzz/h, for the isotope's tabulated quadrupole moment Q (Stone, IAEA, INDC(NDS)-0833, 2021). A site's number counts its element's sites in the structure's order.", "Spin–orbit coupling is left out, which can move the gradients at and beside I. In our tests it moved some heavy elements' by next to nothing, and Bi's in Bi₂Se₃ by over half.", "The gradients are those of the magnetic state, whose order, uneven filling of the orbitals or slight distortion can give a site a gradient or an asymmetry that the structure's symmetry forbids. Where it makes a site's atoms differ, the largest is given. An NQR line leaves out the hyperfine field of that order, which would split it.", "The remaining notes are on the crystal's structure and ground state.", "r²SCAN can choose the wrong magnetic order, or give one to a crystal that really has none."], "caution": "The crystal's structure or ground state is in some doubt; see the notes after the results.", "values": {"sites": {"Mn": {"Vzz_1e21_V_per_m2": 2.22, "asymmetry": 0.58, "isotope": "55Mn", "quadrupole_coupling_size_MHz": 17.7, "highest_NQR_line_MHz": 5.02}, "I1": {"Vzz_1e21_V_per_m2": -53.3, "asymmetry": 0.05, "Vzz_axis": "at 60° to its shortest bond (to O)", "isotope": "127I", "quadrupole_coupling_size_MHz": 886, "highest_NQR_line_MHz": 266}, "I2": {"Vzz_1e21_V_per_m2": -52.2, "asymmetry": 0.05, "Vzz_axis": "at 60° to its shortest bond (to O)", "isotope": "127I", "quadrupole_coupling_size_MHz": 868, "highest_NQR_line_MHz": 260}, "O1": {"Vzz_1e21_V_per_m2": 13.8, "asymmetry": 0.25, "isotope": "17O", "quadrupole_coupling_size_MHz": 8.53, "highest_NQR_line_MHz": 2.53}, "O2": {"Vzz_1e21_V_per_m2": 14.4, "asymmetry": 0.35, "isotope": "17O", "quadrupole_coupling_size_MHz": 8.91, "highest_NQR_line_MHz": 2.61}, "O3": {"Vzz_1e21_V_per_m2": 14.3, "asymmetry": 0.25, "isotope": "17O", "quadrupole_coupling_size_MHz": 8.83, "highest_NQR_line_MHz": 2.62}, "O4": {"Vzz_1e21_V_per_m2": 14.4, "asymmetry": 0.25, "isotope": "17O", "quadrupole_coupling_size_MHz": 8.88, "highest_NQR_line_MHz": 2.63}, "O5": {"Vzz_1e21_V_per_m2": 15.0, "asymmetry": 0.24, "isotope": "17O", "quadrupole_coupling_size_MHz": 9.29, "highest_NQR_line_MHz": 2.76}, "O6": {"Vzz_1e21_V_per_m2": 14.3, "asymmetry": 0.17, "isotope": "17O", "quadrupole_coupling_size_MHz": 8.84, "highest_NQR_line_MHz": 2.64}}}, "structure": {"cell": {"a": 5.62, "b": 5.108, "c": 9.676, "beta": 90.3}, "sites": [["Mn", "2a", 0.233, 0, 0.2445], ["I", "2a", 0.2622, 0.5695, 0.5671], ["I", "2a", 0.268, 0.0857, 0.8992], ["O", "2a", 0.0102, 0.2337, 0.3787], ["O", "2a", 0.0937, 0.2836, 0.7787], ["O", "2a", 0.1542, 0.2139, 0.0616], ["O", "2a", 0.3356, 0.7772, 0.4204], ["O", "2a", 0.4535, 0.7681, 0.1072], ["O", "2a", 0.4635, 0.7237, 0.6914]], "relaxed_in": "r²SCAN", "starting_structure": "a calculated one from the Materials Project"}, "ground_state": {"method": "r²SCAN", "program": "dft", "energy_above_hull_meV_per_atom": 75, "magnetic_order": "antiferromagnetic"}, "notes_on_the_results": {"notes": ["By Löwdin's projections, I1's p orbital along the axis of Vzz holds 1.15 electrons, and the two across it 0.84 each on average; I2's p orbital along the axis of Vzz holds 1.16 electrons, and the two across it 0.84 each on average. These counts move charge from anions to cations, so they compare only between sites with like neighbours, and to about 0.03 electron. In our tests such counts followed large changes of a gradient, but not always those of about 10%.", "The remaining notes are on the crystal's structure and ground state.", "Learned potentials relaxed some other structures of this formula and put them higher, and DFT didn't calculate them, so one may still be lower.", "Without a U, the gap in r²SCAN of a compound with moments on an open d shell can be several times too narrow."]}, "run_times": {"this_property": ["r²SCAN single point with electric field gradients (18 atoms, 144 k-points, spin-polarised): 74 s on 16 vCPUs (AMD EPYC).", "r²SCAN single point (18 atoms, 144 k-points, spin-polarised): 76 s on 16 vCPUs (AMD EPYC).", "Together these used 40 vCPU-minutes."]}}